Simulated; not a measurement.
{"formula": "Ba2YbAg5S6", "space_group": "C2/m", "property": "relaxed structure and formation energy", "method": {"name": "r²SCAN", "program": "dft", "known_error": "On compounds other than oxides and halides in our tests, it missed measured formation enthalpies by 0.06 eV per atom and volumes by 1.6% on average. Its competing phases and elements may have used any of our builds. Put on one zero, their energies agreed within 0.13 meV per atom in nine of ten, but about one magnetic run in fifty ended in another state."}, "notes": ["A learned potential took the relaxation's first steps, and DFT finished it. No distortion of lower symmetry was looked for, except any that an order of spins or orbitals brings, so the crystal may be unstable against one.", "The values with spin–orbit coupling rest on a further run, with no atom moved and the spins started along c. All the others leave it out.", "The hull is built from a list of measured and predicted phases of these elements, in the same method. Most of those were relaxed by a learned potential and then loosely by DFT, which in a few left the potential's cell as it was.", "In our tests the cohesive energies of 22 transition metals missed by 0.4 eV per atom on average, and a compound carries its elements' errors in proportion.", "The states at the Fermi level are averaged over about 0.1 eV.", "A label such as Ag1 counts that element's sites, in the structure's order.", "Our list of phases has no other structure of this formula, so none was compared.", "r²SCAN binds trivalent Yb too weakly, by about 0.6 eV for each Yb atom beyond its usual error, and divalent YbCl₂ by 0.4, in our tests against measurement. It also puts Yb's filled 4f levels too high, which narrows the gap of a compound of divalent Yb or closes it.", "r²SCAN can give a metal moments that are too large, or that the real one lacks, and can choose the wrong order."], "caution": "Some of these results are doubtful; see the notes after them.", "structure": {"cell": {"a": 13.972, "b": 4.166, "c": 11.172, "beta": 94.76}, "sites": [["Ag", "2a", 0, 0, 0], ["Ag", "4i", 0.0187, 0, 0.2529], ["Ag", "4i", 0.355, 0, 0.0422], ["Ba", "4i", 0.2538, 0, 0.6999], ["Yb", "2d", 0, 0.5, 0.5], ["S", "4i", 0.1247, 0, 0.4524], ["S", "4i", 0.1585, 0, 0.1003], ["S", "4i", 0.4133, 0, 0.2657]], "relaxed_in": "r²SCAN", "before_relaxation": {"source": "a guess, made by putting other elements into another crystal's structure, and relaxing or resizing it with learned potentials", "space_group": "C2/m", "cell": {"a": 13.969, "b": 4.182, "c": 11.175, "beta": 95.04}, "sites": [["Ag", "2a", 0, 0, 0], ["Ag", "4i", 0.0181, 0, 0.2535], ["Ag", "4i", 0.3552, 0, 0.0413], ["Ba", "4i", 0.2534, 0, 0.7], ["Yb", "2d", 0, 0.5, 0.5], ["S", "4i", 0.1241, 0, 0.4531], ["S", "4i", 0.1582, 0, 0.1007], ["S", "4i", 0.4122, 0, 0.2645]]}}, "values": {"formation_energy_eV_per_atom": -1.18, "energy_above_hull_meV_per_atom": 0, "cohesive_energy_eV_per_atom": 3.91, "band_gap_eV": 0.0, "states_at_fermi_level_per_eV_per_atom": 0.42, "unenhanced_sommerfeld_coefficient_mJ_per_K2_per_mol_of_atoms": 0.98, "density_g_per_cm3": 6.04, "volume_Å3_per_atom": 23.15, "magnetic_order": "ferromagnetic", "kind_of_order_is_decided_in_this_method": false, "net_moment_μB_per_formula_unit": 0.81, "formation_energy_with_spin_orbit_eV_per_atom": -1.183, "band_gap_with_spin_orbit_eV": 0.0, "states_at_fermi_level_with_spin_orbit_per_eV_per_atom": 0.46, "dimensions_of_bonding": 3, "is_polar": false, "nearest_neighbours_Å": {"Ag–S": 2.4, "Yb–S": 2.79, "Ba–S": 3.17}, "neighbours": {"Ag1": "2 S at 2.40 Å (180° apart) and 6 Ag (2 at 2.82 and 4 at 2.97 Å)", "Ag2": "4 S (2 at 2.56, 1 at 2.57 and 1 at 2.70 Å) and 1 Ag at 2.82 Å [AgS₄, with angles of 99, 104, 109 and 119°]", "Ag3": "4 S (1 at 2.56, 2 at 2.62 and 1 at 2.87 Å) and 2 Ag at 2.97 Å [AgS₄, with angles of 91, 97, 105 and 126°]", "Ba": "7 S at 3.17 to 3.25 Å", "Yb": "6 S (2 at 2.79 and 4 at 2.80 Å) [YbS₆ octahedron, angles 84 to 96°]", "S1": "1 Ag at 2.57 Å, 2 Yb at 2.80 Å and 3 Ba (1 at 3.17 and 2 at 3.25 Å)", "S2": "5 Ag at 2.40 to 2.87 Å and 2 Ba at 3.22 Å", "S3": "3 Ag at 2.56 Å, 1 Yb at 2.79 Å and 2 Ba at 3.18 Å"}, "shortest_distances_of_other_pairs_Å": {"Ag–Yb": 3.49, "Ag–Ba": 3.8}, "lowest_mixture_of_other_formulas": [{"formula": "BaYbAgS3", "space_group": "C2/m", "share_of_atoms": 0.429, "formation_energy_eV_per_atom": -1.746, "structure_is_by_analogy": true}, {"formula": "BaAg8S5", "space_group": "P2_1/m", "share_of_atoms": 0.333, "formation_energy_eV_per_atom": -0.473, "structure_is_from": "the Materials Project"}, {"formula": "BaAg2S2", "space_group": "R-3", "share_of_atoms": 0.238, "formation_energy_eV_per_atom": -1.079, "structure_is_from": "our own calculations"}], "energy_above_that_mixture_meV_per_atom": -17}, "notes_on_the_results": {"notes": ["Through its 2 S, Ag1 shares corners with 8 Ag (Ag–S–Ag 67 to 139°) and 4 Ba. Through its 4 S, Ag2 shares edges with 3 Ba and 2 Yb, and corners with 8 Ag (Ag–S–Ag 67 to 154°) and 3 Ba. Through its 4 S, Ag3 shares edges with 2 Ag and 3 Ba, and corners with 10 Ag (Ag–S–Ag 72 to 154°), 2 Ba and 1 Yb. Through its 7 S, Ba shares faces with 2 Ba, edges with 6 Ag, 2 Ba and 3 Yb, and corners with 7 Ag and 2 Yb. Through its 6 S, Yb shares edges with 4 Ag, 6 Ba and 2 Yb, and corners with 2 Ag and 4 Ba.", "The formation energy is relative to fcc Ag, bcc Ba, fcc Yb and orthorhombic S₈.", "The BaAg₂S₂ in the mixture lies 27 meV per atom below a measured form, which is in space group P-3m1 (COD 1509711).", "The relaxed crystal is itself among the listed phases, one built by analogy with a form of Ba₂YAg₅S₆.", "The magnetic order is undecided, since the lowest states are too close to rank with confidence.", "Its Fermi level lies about 0.2 eV below a gap of about 1.8 eV, with 1 hole between them for every 14 atoms.", "With an open 4f shell on Yb, the crystal may really have a gap: in our tests r²SCAN left none in NaYbS₂, to which HSE06 gave 2.2 eV."]}, "run_times": {"relaxation_and_ground_state": ["The learned potential PET-MAD, first guess at the structure, which DFT may not use (14 atoms): 12 s on 4 vCPUs (AMD EPYC).", "r²SCAN single point, 2 runs (14 atoms): 36 s (108 k-points, light settings) and 74 s (36 k-points, spin-polarised) on 4 vCPUs (Intel Xeon).", "r²SCAN single point, 13 runs (spin-polarised): from 13 s (14 atoms, 120 k-points, light settings) to 85 s (28 atoms, 160 k-points) on 16 vCPUs, summing to 7.2 min.", "r²SCAN relaxation (14 atoms, 120 k-points, spin-polarised, 6 steps): 38 s on 16 vCPUs (AMD EPYC).", "r²SCAN single point with band energies, 2 runs (14 atoms, 320 k-points, spin-polarised): 40 s (bands at 5 k-points) and 3.1 min (bands at 236 k-points) on 16 vCPUs.", "r²SCAN single point with density of states (14 atoms, 81 k-points, 648-point k-mesh for the density of states, spin-polarised): 23 s on 16 vCPUs (AMD EPYC).", "r²SCAN+SOC single point with density of states (14 atoms, 81 k-points, 648-point k-mesh for the density of states): 2.0 min on 16 vCPUs (AMD EPYC).", "Together these used 3.9 vCPU-hours."]}}